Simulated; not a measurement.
{"formula": "Ti2N", "space_group": "P-3m1", "property": "Bader charges", "method": {"name": "r²SCAN, with Bader's analysis of the density", "program": "our DFT code", "known_error": "In our tests on over 100 crystals, our DFT code's and VASP's mean charges of an element differed by 0.01 e in the median, and by about 0.3 e at most, in perchlorates, where our DFT code's match a calculation with all the electrons."}, "notes": ["A Bader charge is not an oxidation state: in a salt it's usually smaller, and in an alloy it also counts how the atoms share the space.", "Our own script averages the atoms' charges, and gives any maximum of the density on a bond between two like atoms of a non-metal or metalloid to those atoms.", "Electrons between the atoms, as in an electride, count as an atom's unless the density has a maximum there."], "caution": "The crystal's structure or ground state is in some doubt; see the notes after the results.", "values": {"mean_charges_e": {"Ti": 0.94, "N": -1.87}, "mean_basin_volumes_Å3": {"Ti": 12.8, "N": 11.3}}, "structure": {"cell": {"a": 2.989, "c": 4.78}, "sites": [["Ti", "2d", "1/3", "2/3", 0.2461], ["N", "1a", 0, 0, 0]], "relaxed_in": "r²SCAN", "starting_structure": "a calculated one from the Alexandria database"}, "ground_state": {"method": "r²SCAN", "program": "our DFT code", "energy_above_hull_meV_per_atom": 31, "magnetic_order": "ferromagnetic", "kind_of_order_is_decided_in_this_method": false}, "notes_on_the_results": {"notes": ["The remaining notes are on the crystal's structure and ground state.", "The crystal lies 31 meV per atom above another structure of this formula, a measured one (COD 1100031) in space group P4_2/mnm.", "The magnetic order is undecided, since the lowest states are too close to rank with confidence. DFT often gives a metal weak moments that the real one lacks, so this one's may not be real."]}, "run_times": {"this_property": ["Our DFT code, r²SCAN single point with Bader charges (3 atoms, 6,776 k-points, spin-polarised): 60 s on 4 vCPUs (AMD EPYC)."]}}